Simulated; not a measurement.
{"formula": "Sr2MgMoO6", "space_group": "I4/m", "property": "band gap", "method": {"name": "HSE06, without phonons or spin–orbit coupling, but for the values that name the coupling", "program": "dft", "known_error": "In our tests on 25 oxides of early transition metals to which it gave 2 to 4 eV, HSE06 missed the measured gap, mostly an edge of absorption, by 0.4 eV on average, and was usually too wide."}, "notes": ["HSE06's band edges were sought on its k-mesh, at points where the ground state's bands lie at or near their edges, and where its own levels pointed to a narrower gap. So a place that symmetry doesn't fix is usually taken from those bands, and is only rough.", "Coordinates of k are in the reciprocal axes of the conventional cell.", "The remaining notes are on the crystal's structure and ground state.", "A measured crystal that otherwise matches it is reported with a distortion to a lower symmetry, which the calculated one lacks."], "structure": {"cell": {"a": 5.559, "c": 7.959}, "sites": [["Sr", "4d", 0, 0.5, 0.25], ["Mg", "2a", 0, 0, 0], ["Mo", "2b", 0, 0, 0.5], ["O", "4e", 0, 0, 0.259], ["O", "8h", 0.2239, 0.2945, 0]], "relaxed_in": "r²SCAN", "starting_structure": "a measured one from the Crystallography Open Database"}, "values": {"band_gap_eV": 3.54, "gap_type": "indirect, but nearly direct", "valence_top_at": "near k = (0.19, 0.17, 0)", "conduction_bottom_at": "zone-boundary point k = (0.5, 0.5, 0)", "least_direct_gap_eV": 3.56, "least_direct_gap_at": "zone-boundary point k = (0.5, 0.5, 0)", "band_gap_with_spin_orbit_eV": 3.53}, "measured": ["The measured optical gap is 2.7 eV, at room temperature, from the onset of optical absorption, for the crystal whose published structure has space group P-1 (quoted by Berger and Neaton, Physical Review B, 2012).", "A measured optical gap includes the effect of vibrations, which usually narrow it, by as much as 1 eV in the widest gaps. The exciton's binding lowers it too, and only some calculations include that. It can lie above a calculated one where the gap is indirect or forbidden, or where it is read from a Tauc plot, which depends on the kind of transition that is assumed.", "Measured: band gap 2.7 eV (powder, diffuse reflectance)."], "ground_state": {"method": "r²SCAN", "program": "dft", "energy_above_hull_meV_per_atom": 0, "band_gap_eV": 2.57, "magnetic_order": "none"}, "notes_on_the_results": {"notes": ["The gap with spin–orbit coupling is HSE06's, less the 0.01 eV that the coupling takes from the gap in r²SCAN on this structure.", "The remaining notes are on the crystal's structure and ground state.", "The crystal's relaxation began in space group P-1 with 10 atoms in the primitive cell, and ended within 0.03 Å of the higher symmetry of space group I4/m."]}, "run_times": {"this_property": ["HSE06 single point with band energies (10 atoms, 4×4×4 k-mesh, bands at 1 k-point): 25 s on 16 vCPUs (AMD EPYC).", "r²SCAN+SOC single point with band energies (10 atoms, 4×4×4 k-mesh, with a search for the band edges): 1.7 min on 16 vCPUs (AMD EPYC).", "Together these used 34 vCPU-minutes.", "Of these, the runs added for a study of the band edges with spin–orbit coupling used 27 vCPU-minutes."]}}